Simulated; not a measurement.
{"formula": "Hf3SiO8", "space_group": "I-42m", "property": "point defect", "of": {"defect": "Al on Si's site"}, "method": {"name": "r²SCAN supercell at one k-point, searched from several starting structures in PBEsol, corrected for its size, and set against HSE06's band edges", "program": "VASP 6.6.1, with our DFT code for the band edges and the permittivity, and pydefect 0.10.1 for the correction", "known_error": "Twenty-four acceptors' levels were 0.26 eV from measured ones on average, and mostly too deep, and localised holes were up to 0.8 eV too deep; formation energies were 0.5 eV off for Schottky and Frenkel pairs, nearly all in halides, and a like calculation of neutral oxygen vacancies was 0.8 eV off."}, "notes": ["Charges from +3 to −1 were calculated, in a supercell of 96 atoms whose images lie 9.9 Å apart. There, at one mean-value k-point, away from Γ, VASP relaxed twelve defect structures with PBEsol, and then, with r²SCAN, the best at each charge that the defect held. A relaxation stops, often at its first step in the second functional, once it is predicted to gain under 4 meV more in the first or 8 meV in the second, and that gain is counted. One that runs out of steps may have up to 50 meV left. The size correction (after Kumagai and Oba) uses a static permittivity of 15 to 22 by axis.", "This Al has no valence electron left to give once the defect's charge is −1, so at +1 the further holes are on the host's atoms, some of which may have formed a new bond. Only the nearest neighbours are listed, so longer bonds may be left out. HSE06 often makes so wide a gap too narrow, by a few tenths of an eV or, in the widest, by over 2 eV, so levels may lie further from one edge or both than is given, and one just inside the true gap may be missed. The edges' error also passes into the formation energies of charged states, and of those with a shallow or localised carrier.", "The remaining notes are on the crystal's structure and ground state.", "The gap in r²SCAN is typically 20 to 30% too narrow, by our tests."], "caution": "Some of these results are doubtful; see the notes after them.", "values": {"host_band_gap_eV": 6.32, "stable_charges": [1, 0, -1], "transition_levels": [{"charges": "+1/0", "above_valence_band_eV": null, "below_conduction_band_eV": null}, {"charges": "0/-1", "above_valence_band_eV": null, "below_conduction_band_eV": null}], "formation_energy_with_fermi_level_at_valence_band_top_eV": {"+1": 0.83, "0": null, "-1": 2.27}, "formation_energy_with_fermi_level_in_mid_gap_eV": -0.88, "growth_for_these_energies": {"favours_the_defect": "most", "chemical_potentials_from_elements_at_0_K_eV": {"Al": -6.62, "Si": -7.1}, "in_equilibrium_with": ["the phases into which the crystal would decompose, in its place", "O₂ gas at 1000 K and 1 bar", "solid HfO₂ from the Materials Project", "solid Al₂O₃ from the Materials Project"]}, "unpaired_electrons": {"+1": 0, "0": 1, "-1": 0}}, "structure": {"cell": {"a": 4.934, "c": 10.405}, "sites": [["Hf", "2a", 0, 0, 0], ["Hf", "4d", 0, 0.5, 0.25], ["Si", "2b", 0, 0, 0.5], ["O", "8i", 0.19, 0.19, 0.1614], ["O", "8i", 0.2026, 0.2026, 0.4162]], "relaxed_in": "r²SCAN", "starting_structure": "an ordered model of a disordered alloy, made by putting other elements into a structure from the Materials Project or the Crystallography Open Database and relaxing it with the learned potential PET-OMat"}, "ground_state": {"method": "r²SCAN", "program": "our DFT code", "energy_above_hull_meV_per_atom": 58, "magnetic_order": "none"}, "notes_on_the_results": {"notes": ["Aligned by the mean electrostatic potential, HSE06's valence-band top lies 0.74 eV below r²SCAN's, and its conduction-band bottom 0.46 eV above r²SCAN's, whose gap is 5.11 eV with the supercell's settings. These values leave out spin–orbit coupling, which hardly changes the ground state's gap. Unless it is said below, a deep level stays put while those edges move, so its depth changes by that edge's shift.", "The charges' crossing (+1/−1) lies 0.72 eV above the valence-band top.", "At a charge of −1, it has 4 O at 1.79 Å, where Si had 4 O at 1.66 Å. At a charge of +1, it has 5 O at 1.73 to 2.03 Å, where Si had 4 O at 1.66 Å, and lies 0.4 Å off the site. At a charge of 0 the defect has the localised hole. 67% of its orbital is on one O. The O's bond to Al, of 1.79 Å, lengthens by 0.05 Å, and its 3 bonds to Hf, of 2.15 to 2.38 Å, change by between −0.02 and +0.51 Å. The O moves 0.30 Å relative to those neighbours.", "These energies put the crystal 58 meV per atom above its competing phases of other formulas, so it is taken as level with them, which narrows the chemical potentials' range or fixes them.", "The following capture's numbers are only for information, and aren't settled, since the energy of one of its two charges isn't. At a charge of 0 the defect can capture an electron from the conduction-band bottom, which frees 5.57 eV. The atoms then move, by 6.7 amu^½ Å in mass-weighted distance, and give 1.26 eV to phonons, so the emission peaks at 4.31 eV. Of that relaxation, 0.35 eV is the correction for the cell's size, mostly for the ions' polarisation beyond it. The motion and its forces are only those within the cell. By the forces that set off that motion, the phonons' mean energy is 54 meV, and so the Huang–Rhys factor is 23. That makes the band 0.62 eV wide at half its height in the cold, and 0.70 eV at 300 K. The two states' parabolas cross 3.7 eV up, which is the classical barrier to capture without light. Any error in HSE06's gap passes into these energies.", "A hole traps itself beside it by 0.75 eV, and in the perfect crystal by 0.67 eV, so the defect hardly binds it, and the energy and levels at a charge of 0 aren't counted.", "These numbers aren't settled, and are only for information. With the Fermi level at the valence-band top, the formation energy came out at 1.53 eV at a charge of 0. A localised carrier's energy is from an orbital of the distorted cell without it, and moves with its band edge from r²SCAN to HSE06. Counted from the valence-band top, the runs put the level (+1/0) at 0.69 eV and the level (0/−1) at 0.75 eV.", "O₂ is taken as no richer than at 1000 K and 1 bar, and all else is at 0 K. With the Fermi level less than 4.04 eV below the conduction-band bottom its energy is below zero, so it would form until it had pushed the Fermi level back. No growth is in equilibrium with so unstable a crystal. Its own atoms' chemical potentials are on average 0.06 eV higher than those that are used, and one element's may be several times that, which would shift the formation energies, but not the levels."]}, "run_times": {"this_property": ["Our DFT code, HSE06 single point with band energies (12 atoms, 75 k-points, bands at 5 k-points): 48 s on 16 vCPUs (AMD EPYC).", "Our DFT code, r²SCAN single point with band energies (12 atoms, 147 k-points, bands at 4 k-points): 10 s on 4 vCPUs (AMD EPYC).", "Our DFT code, r²SCAN DFPT Γ-point phonons, permittivity and Born charges with their ground state (12 atoms, 75 k-points, further k-points of its own for the field's response): 17 s on 16 vCPUs (AMD EPYC).", "pydefect, finite-size charge corrections, 17 runs: 2 to 4 s each on 4 vCPUs, summing to 38 s.", "Its runs, timed or not, include those on the perfect crystal, and any on an element, but not those behind its hull of competing phases."]}}